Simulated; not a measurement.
{"formula": "Ni2Pd8Ag", "space_group": "C2/m", "property": "magnetic ground state among collinear orders", "method": {"name": "r²SCAN", "program": "dft", "known_error": "On metals of V to Ni other than oxides and halides in our tests, it told rightly whether a magnet has a net moment or is an antiferromagnet in 82 of 96, made strong magnets' net moments 14% too large on average, and gave moments to 13 of 22 that have no magnetic order. Its competing phases and elements may have used any of our builds. Put on one zero, their energies agreed within 0.13 meV per atom in nine of ten, but about one magnetic run in fifty ended in another state."}, "notes": ["The moments are spins alone, and a site's is that within a sphere whose radius is about 0.4 of its atom's shortest bond.", "A label such as Pd1 counts that element's sites, in the structure's order.", "Moments that are too large can reverse the polarisation's sign, as they do in iron.", "In our tests r²SCAN made most magnetic metals' net moments too large, a few by over half. A weak moment can be several times too large, and even a large one may not be real."], "caution": "Some of these results are doubtful; see the notes after them.", "structure": {"cell": {"a": 13.908, "b": 3.886, "c": 6.184, "beta": 106.86}, "sites": [["Ni", "4i", 0.2722, 0, 0.3592], ["Pd", "4i", 0.099, 0, 0.4661], ["Pd", "4i", 0.1838, 0, 0.9194], ["Pd", "4i", 0.3543, 0, 0.7941], ["Pd", "4i", 0.452, 0, 0.2747], ["Ag", "2a", 0, 0, 0]], "relaxed_in": "r²SCAN", "starting_structure": "a calculated one from the Alexandria database"}, "values": {"magnetic_order": "ferromagnetic", "kind_of_order_is_decided_in_this_method": true, "net_moment_μB_per_formula_unit": 4.41, "magnetisation_T": 0.32, "site_moments_μB": {"Ni": 1.22, "Pd1": 0.28, "Pd2": 0.28, "Pd3": 0.29, "Pd4": 0.25}, "spin_polarisation_at_fermi_level_percent": -50, "list_of_orders": [{"order": "parallel spins", "energy_meV_per_magnetic_atom": 0}, {"order": "spins opposed in none of the Ni–Ni pairs at 2.80 Å, none at 4.73 Å and half at 6.06 Å", "energy_meV_per_magnetic_atom": 8.8}, {"order": "spins opposed in none of the Ni–Ni pairs at 2.80 Å, none at 4.73 Å and all at 6.06 Å", "energy_meV_per_magnetic_atom": 17.8}, {"order": "spins opposed in none of the Ni–Ni pairs at 2.80 Å, all at 4.73 Å and none at 6.06 Å", "energy_meV_per_magnetic_atom": 39}, {"order": "spins opposed in all of the Ni–Ni pairs at 2.80 Å, none at 4.73 Å and all at 6.06 Å", "energy_meV_per_magnetic_atom": 56}]}, "ground_state": {"method": "r²SCAN", "program": "dft", "energy_above_hull_meV_per_atom": 23}, "notes_on_the_results": {"notes": ["By their coarse meshes of k-points, the list's energies can be several meV off.", "The polarisation is averaged over about 0.1 eV, and is negative since it favours the minority spin.", "This is the lowest state found from 14 collinear starts. The list's distances and energies, per Ni, are from rougher runs with fewer k-points, on the structure relaxed from parallel spins. With the two compared states relaxed and with the full k-points, the best other state of short period (spins opposed in none of the pairs at 2.80 Å, none at 4.73 Å and all at 6.06 Å) lies 16.2 meV per Ni higher. An order that turns over less often, as with two layers up and two down, or unevenly, as with one spin in four, lies closer to parallel spins, at +7.1 meV per Ni with the full k-points, but isn't counted as the best other state. The list leaves out further states, from +44 up."]}}